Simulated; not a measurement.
{"reaction": "TaCl4(StBu) → TaCl4(SH) + Me2C=CH2", "what": "Loss of an alkene from StBu in (tert-butanethiolato)tetrachlorotantalum, in the gas", "ligands": {"StBu": "tert-butanethiolato", "SH": "sulfanyl"}, "about": "Each species is calculated as one uncharged molecule in vacuum, in its lowest form found, whatever its form in a real solid, liquid or vapour. Molecules are chosen to fill series, and some have never been made.", "series": ["Loss of an alkene from X in TaCl4X, in the gas"], "method": {"program": "The DFT code, in Gaussian basis sets, with all electrons and scalar relativity (X2C).", "structures": "Shapes, conformers and spins were searched with the learned potential OrbMol-v2. The lowest few of each spin were then relaxed in PBE0-D3(BJ), which also gave the harmonic vibrations. That used x2c-TZVPPall on C and H, and the energies' basis on other atoms.", "energies": "Single points on those structures, each with a search for lower electronic states, in x2c-TZVPPall (quadruple zeta from K on) with added diffuse functions, and with no counterpoise correction. Open shells are unrestricted, and so is a singlet where that lowers it. Each species has the spin that is lowest in ωB97M-V, which is the main method. ωB97M(2) is a double hybrid.", "CCSD(T)": "On restricted Hartree–Fock orbitals, in x2c-TZVPPall, plus MP2's change on going to x2c-QZVPPall with added diffuse functions. Hf to Hg instead have cc-pwCVTZ-PP and cc-pwCVQZ-PP, with core potentials. The valence is correlated, with any shells just under it, and the rest is frozen. It isn't extrapolated to a complete basis.", "thermal_terms": "An ideal gas at 1 bar, of rigid rotors with PBE0-D3(BJ)'s unscaled harmonic vibrations. The entropy of modes under about 100 cm⁻¹ is damped by Grimme's formula. Only one conformer counts, so entropies and free energies of floppy molecules are rough. All the methods share these terms, and the spin–orbit shift.", "charges_and_bond_orders": "Intrinsic charges and spin populations come from the DFT code's own form of intrinsic atomic orbitals, and bond orders are Wiberg–Mayer indices in similar orbitals.", "spin_orbit_coupling": "Its shift is that of self-consistent two-component PBE0, in a triple-zeta basis with spin–orbit core potentials on heavy atoms. A light degenerate radical has its first-order lowering instead, and a free F, Cl or Br atom has its hydride's shift plus that lowering (an atom's from the DFT code's built-in PBE atom)."}, "check_against_measurements": "This kind of step is unchecked, as the check had no such case. On 16 measured enthalpies of reductive elimination (of H2, CH4, SiH4 or a halogen, mostly from groups 13 and 14), ωB97M-V is off by a mean of 11 kJ/mol (3.7%), and passes the marks that were set beforehand.", "check_of_the_search": "Of 139 random reactions that were searched again, with 2.5 times the effort and other random starts, 0 of 263 species and 2 of 32 saddles came out over 4 kJ/mol lower. The largest fall in a barrier was 41 kJ/mol (13%). The reaction enthalpies moved by a mean of 0.1 kJ/mol (0.04%). That leaves out 1 whose repeat hadn't ended.", "products_less_reactants": {"enthalpy_at_298_K_kJ_per_mol": {"ωB97M-V": 68.1, "PBE0-D3(BJ)": 80.0, "r²SCAN-D4": 72.1, "ωB97M(2)": 76.4, "CCSD(T)": 73.4}, "agreement": "The 5 values agree on its sign. They span 12 kJ/mol, or 18% of ωB97M-V's.", "its_parts_kJ_per_mol": {"ωB97M-V electronic energy": 82.6, "spin–orbit shift": 0.1, "PBE0-D3(BJ) zero-point energy": -15.6, "heating to 298 K": 1.0}, "PBE0-D3(BJ)_entropy_at_298_K_J_per_mol_K": 186, "ωB97M-V_Gibbs_energy_at_1_bar_kJ_per_mol": {"298 K": 13, "500 K": -27, "700 K": -65}, "D3(BJ)_dispersion's_part_of_PBE0's_value_kJ_per_mol": 21.9}, "barrier": {"path": "One step, in the reactant's spin, in which a hydrogen moves from the alkyl group's second carbon to the ligand's donor atom, whose bond to that group breaks. No other mechanism was searched, and one may be faster.", "no_result": "In 48 tries the learned potential OrbMol-v2 found no saddle point that joins these reactants and products. That doesn't show that there is none."}, "species": [{"species": "TaCl4(StBu)", "name": "(tert-butanethiolato)tetrachlorotantalum", "formula": "C4H9Cl4STa", "spin": "singlet", "starts_relaxed": {"by the learned potential": 32, "by DFT, until clearly higher": 1}, "in_PBE0-D3(BJ)": {"bonds_to_the_centre": [{"ligand": "Cl", "count": 2, "distances_Å": {"Ta–Cl": 2.285}, "bond_order": 0.98, "relaxed_force_constant_N_per_m": 231, "ligand's_intrinsic_charge_e": -0.28}, {"ligand": "Cl", "count": 2, "distances_Å": {"Ta–Cl": 2.314}, "bond_order": 0.95, "relaxed_force_constant_N_per_m": 223, "ligand's_intrinsic_charge_e": -0.29}, {"ligand": "StBu", "count": 1, "distances_Å": {"Ta–S": 2.314}, "bond_order": 1.24, "relaxed_force_constant_N_per_m": 217, "ligand's_intrinsic_charge_e": -0.06}], "angles_degrees": {"Cl–Ta–Cl": [89, 90, 126, 180], "Cl–Ta–S": [85, 95, 117]}, "centre's_charge_e": {"intrinsic": 1.22, "Bader": 2.5}, "dipole_moment_D": 3.65, "highest_filled_level_eV": -7.98, "orbital_gap_eV": 4.47, "zero_point_energy_kJ_per_mol": 338.8, "entropy_at_298_K_J_per_mol_K": 524, "strongest_harmonic_infrared_bands_[cm⁻¹,km/mol]": [[363, 158], [394, 153], [561, 38], [1172, 142], [3052, 65]], "atoms_Å": "Ta 0.000 0.000 0.000; Cl -1.721 -1.399 0.548; Cl 1.305 1.176 1.460; Cl 1.482 -1.775 0.073; Cl -1.491 1.772 -0.070; C -1.646 1.252 -3.506; C -0.146 1.432 -3.373; C 0.541 1.119 -4.698; C 0.242 2.819 -2.899; S 0.573 0.126 -2.238; H -2.017 1.960 -4.252; H -2.165 1.447 -2.570; H -1.891 0.245 -3.841; H 1.624 1.210 -4.618; H 0.191 1.831 -5.449; H 0.302 0.112 -5.044; H 1.324 2.913 -2.804; H -0.217 3.068 -1.945; H -0.100 3.549 -3.639"}}, {"species": "TaCl4(SH)", "name": "tetrachloro(sulfanyl)tantalum", "formula": "HCl4STa", "spin": "singlet", "starts_relaxed": {"by the learned potential": 24, "by DFT, until clearly higher": 3}, "in_PBE0-D3(BJ)": {"bonds_to_the_centre": [{"ligand": "Cl", "count": 2, "distances_Å": {"Ta–Cl": 2.305}, "bond_order": 0.98, "relaxed_force_constant_N_per_m": 231, "ligand's_intrinsic_charge_e": -0.28}, {"ligand": "Cl", "count": 2, "distances_Å": {"Ta–Cl": 2.266}, "bond_order": 1.04, "relaxed_force_constant_N_per_m": 257, "ligand's_intrinsic_charge_e": -0.25}, {"ligand": "SH", "count": 1, "distances_Å": {"Ta–S": 2.363}, "bond_order": 1.12, "relaxed_force_constant_N_per_m": 223, "ligand's_intrinsic_charge_e": -0.16}], "angles_degrees": {"Cl–Ta–Cl": [93, 119, 169], "Cl–Ta–S": [81, 88, 120]}, "centre's_charge_e": {"intrinsic": 1.24, "Bader": 2.52}, "dipole_moment_D": 0.65, "highest_filled_level_eV": -8.38, "orbital_gap_eV": 4.73, "zero_point_energy_kJ_per_mol": 39.9, "entropy_at_298_K_J_per_mol_K": 420, "strongest_harmonic_infrared_bands_[cm⁻¹,km/mol]": [[151, 8], [370, 160], [396, 87], [408, 96], [722, 7]], "atoms_Å": "Ta 0.000 0.000 0.000; Cl 1.120 0.560 -1.936; Cl 1.856 -0.890 0.947; Cl -1.200 -0.139 1.967; Cl -1.441 -1.362 -1.097; S -0.357 2.336 0.039; H -1.073 2.422 1.172"}}, {"species": "Me2C=CH2", "name": "isobutene", "formula": "C4H8", "smiles": "C=C(C)C", "spin": "singlet"}], "run_times": ["search over shapes, conformers and spins, with the learned potential OrbMol-v2, 3 runs (7 to 19 atoms): 18 to 117 s each on 4 vCPUs (AMD EPYC, Intel Xeon).", "PBE0-D3(BJ) relaxations and vibrations, in the DFT code (19 atoms): 332 s on 16 vCPUs (AMD EPYC).", "single points in four functionals, with PBE0's charges and bond orders, in the DFT code (19 atoms): 172 s on 16 vCPUs (AMD EPYC).", "PBE0-D3(BJ) relaxations and vibrations, in the DFT code (7 atoms): 494 s on 8 vCPUs (AMD EPYC).", "single points in four functionals, with PBE0's charges and bond orders, in the DFT code (7 atoms): 104 s on 8 vCPUs (AMD EPYC).", "PBE0-D3(BJ) relaxations and vibrations, in the DFT code (12 atoms): 16 s on 4 vCPUs (AMD EPYC).", "single points in four functionals, with PBE0's charges and bond orders, in the DFT code (12 atoms): 53 s on 4 vCPUs (AMD EPYC).", "PBE0 single points without and with spin–orbit coupling, in the DFT code (19 atoms): 45 s on 8 vCPUs (AMD EPYC).", "CCSD(T) in a triple-zeta basis, and MP2 in a quadruple-zeta one, in the DFT code (19 atoms): 37 s on one H200.", "PBE0 single points without and with spin–orbit coupling, in the DFT code, 2 runs (7 to 12 atoms): 4 to 21 s each on 4 vCPUs (AMD EPYC).", "CCSD(T) in a triple-zeta basis, and MP2 in a quadruple-zeta one, in the DFT code (7 atoms): 103 s on 16 vCPUs (AMD EPYC).", "CCSD(T) in a triple-zeta basis, and MP2 in a quadruple-zeta one, in the DFT code (12 atoms): 16 s on 8 vCPUs (AMD EPYC).", "search for the saddle point, with the learned potential OrbMol-v2 (19 atoms): 658 s on 4 vCPUs (AMD EPYC)."]}